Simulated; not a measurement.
{"formula": "ZnSnP14", "space_group": "Pnma", "property": "Seebeck coefficient against doping and temperature", "of": {"carriers": "electrons"}, "method": {"name": "Boltzmann equation at a constant relaxation time, on HSE06's bands without spin–orbit coupling, as our own script fitted them to its levels and r²SCAN's", "program": "The DFT code and BoltzTraP2 26.3.1", "known_error": "In our only tests with gaps over 1 eV in r²SCAN, on three oxides and TiCoSb, whose gaps reach 2.2 eV, it fell short of all 14 measured coefficients, typically by a third. Those tests were with spin–orbit coupling. Our checks add no k-points between the lines that a note describes, so a value can occasionally be off by several times what they show, above all where many bands cross near an edge, as in a supercell."}, "notes": ["Each mass is that of one parabolic band with as many electrons and the same conductivity or Seebeck coefficient.", "The values without an axis are for grains of all orientations side by side.", "While one sign of carrier conducts, the coefficient depends on how the relaxation time changes with energy, and not on its length. The second set of values has scattering in proportion to the density of states, which in doped crystals missed measurements by more, nearly always falling short, and sometimes had the wrong sign.", "The highest power factor is sought among the dopings of 10¹⁷ to 10²¹ per cm³ that give the coefficient the carriers' own sign, and leave the Fermi level within 0.5 eV of the gap.", "Doping only moves the Fermi level in the static crystal's bands, which is crude at 10²¹ per cm³. Phonon drag and polarons are left out, and whether the crystal can be so doped or so heated isn't calculated.", "The remaining notes are on the crystal's structure and ground state.", "The gap in r²SCAN is typically 20 to 30% too narrow, by our tests."], "caution": "Some of these results are doubtful; see the notes after them.", "values": {"net_doping_per_cm3": [1e+18, 1e+19, 1e+20, 1e+21], "seebeck_coefficient_microvolt_per_K": {"300 K": [-633, -435, -236, -58], "600 K": [-694, -496, -298, -111], "900 K": [-734, -536, -338, -148]}, "seebeck_coefficient_with_scattering_by_density_of_states_microvolt_per_K": {"300 K": [-627, -428, -231, -41], "600 K": [-680, -482, -283, -91], "900 K": [-713, -514, -316, -120]}, "seebeck_coefficient_by_axis_microvolt_per_K": {"a": {"300 K": [-617, -418, -220, -35], "600 K": [-670, -471, -273, -83], "900 K": [-707, -509, -310, -121]}, "b": {"300 K": [-639, -441, -243, -63], "600 K": [-702, -504, -306, -119], "900 K": [-743, -545, -347, -156]}, "c": {"300 K": [-626, -427, -228, -51], "600 K": [-683, -484, -286, -97], "900 K": [-719, -520, -322, -130]}}, "conductivity_over_relaxation_time_1e18_per_ohm_m_s": {"300 K": [0.03, 0.3, 2.9, 24], "600 K": [0.026, 0.26, 2.6, 22], "900 K": [0.023, 0.23, 2.3, 21]}, "conductivity_over_relaxation_time_by_axis_1e18_per_ohm_m_s": {"a": {"300 K": [0.011, 0.11, 1.1, 6.8], "600 K": [0.0085, 0.084, 0.82, 5.9], "900 K": [0.0067, 0.067, 0.65, 5.2]}, "b": {"300 K": [0.055, 0.55, 5.5, 48], "600 K": [0.051, 0.51, 5.1, 47], "900 K": [0.048, 0.48, 4.7, 45]}, "c": {"300 K": [0.022, 0.22, 2.2, 16], "600 K": [0.018, 0.18, 1.8, 14], "900 K": [0.015, 0.15, 1.5, 13]}}, "undoped_seebeck_coefficient_microvolt_per_K": {"900 K": -468}, "undoped_seebeck_coefficient_with_scattering_by_density_of_states_microvolt_per_K": {"900 K": -499}, "undoped_seebeck_coefficient_by_axis_microvolt_per_K": {"a": {"900 K": null}, "b": {"900 K": -611}, "c": {"900 K": -306}}, "undoped_conductivity_over_relaxation_time_1e18_per_ohm_m_s": {"900 K": 0.00013}, "undoped_conductivity_over_relaxation_time_by_axis_1e18_per_ohm_m_s": {"a": {"900 K": 4.8e-05}, "b": {"900 K": 0.00024}, "c": {"900 K": 9.3e-05}}, "undoped_carriers_of_each_sign_per_cm3": {"900 K": 3800000000000000.0}, "fermi_level_above_the_conduction_band_bottom_eV": {"300 K": [-0.14, -0.08, -0.01, 0.11], "600 K": [-0.32, -0.2, -0.07, 0.1], "900 K": [-0.51, -0.33, -0.15, 0.07]}, "conductivity_mass_in_electron_masses": {"300 K": [0.95, 0.95, 0.97, 1.2], "600 K": [1.1, 1.1, 1.1, 1.3], "900 K": [1.2, 1.2, 1.2, 1.3]}, "seebeck_mass_in_electron_masses": {"300 K": [3.0, 2.9, 2.8, 1.9], "600 K": [2.4, 2.4, 2.3, 2.0], "900 K": [2.2, 2.2, 2.1, 2.0]}, "highest_power_factor_over_relaxation_time_1e10_W_per_m_K2_s": {"300 K": 18, "600 K": 32, "900 K": 47}, "doping_at_that_power_factor_per_cm3": {"300 K": 2e+20, "600 K": 4e+20, "900 K": 7e+20}, "seebeck_coefficient_at_that_power_factor_microvolt_per_K": {"300 K": -177, "600 K": -172, "900 K": -172}, "gap_of_these_bands_eV": 1.88}, "structure": {"cell": {"a": 12.928, "b": 9.809, "c": 10.717}, "sites": [["Zn", "4c", 0.1728, 0.25, -0.0061], ["Sn", "4c", 0.3252, 0.25, 0.5936], ["P", "4c", 0.0262, 0.25, 0.8453], ["P", "4c", 0.0951, 0.25, 0.3946], ["P", "4c", 0.3168, 0.25, 0.8468], ["P", "4c", 0.4516, 0.25, 0.2228], ["P", "8d", 0.0239, 0.5776, 0.8521], ["P", "8d", 0.0573, 0.0825, 0.7135], ["P", "8d", 0.0874, 0.5773, 0.4101], ["P", "8d", 0.1434, 0.0523, 0.1242], ["P", "8d", 0.1869, 0.0785, 0.3204]], "relaxed_in": "r²SCAN", "starting_structure": "a calculated one from the Materials Project"}, "ground_state": {"method": "r²SCAN", "program": "dft", "energy_above_hull_meV_per_atom": 0, "magnetic_order": "none"}, "notes_on_the_results": {"notes": ["The bands are r²SCAN's, corrected by a fit to HSE06's own levels at 33 k-points. Near the edges the fit misses a point that is left out of it by about 3 meV, on average.", "The bands have a gap of 1.88 eV, against a gap of 1.43 eV in r²SCAN.", "These bands leave out spin–orbit coupling, which in so large a cell could need more than the 108 GiB of memory that we gave a run. It would change the coefficient wherever it splits or moves a band's edge. In the DFT code's r²SCAN, the bands have a gap of 1.43 eV with it, and a gap of 1.43 eV without.", "The sums count the calculated bands' states within 1.2 eV of the band edges, with BoltzTraP2's limit on the Fermi function's argument (fd._FD_XMAX) set to 60. For the second set, our script finds the mean squared velocity at each energy in bins of 0.005 meV, on up to eight randomly shifted k-meshes.", "BoltzTraP2 interpolated the bands from 308 k-points that symmetry leaves distinct, and misses further points near the edges by about 7 meV. The crystal's lattice planes lie up to 12.9 Å apart, so each k-point near a band edge was put on a line of 12 across the zone, at right angles to those planes. As a check, the sums were repeated with lines of half as many, and with a Fourier series that is smoother from one line to the next, each time with other random shifts. That changes the given tables of Seebeck coefficients and conductivities by 4% or less, with a coefficient's size taken as at least 86 μV/K and at most 500. Any that it changes by over 5%, or doesn't give, is null, as is an axis's coefficient wherever its conductivity is. So is any mass or power factor that rests on one, or itself changes by over 10%, or whose best doping isn't settled.", "The undoped values hang on the gap, and the coefficient above all on the assumption that electrons and holes have the same relaxation time. At 900 K they hold only for a perfect crystal, since a real one's defects can outnumber so few carriers. At 300 and 600 K so few carriers cross the gap that they aren't given."]}, "run_times": {"this_property": ["r²SCAN single point with band energies, 8 runs (64 atoms, 8 k-points): from 11 s (bands at 12 k-points) to 80 s (bands at 53 k-points) on 16 vCPUs, summing to 5.6 min.", "Gaussian-process model of a hybrid's correction to the bands, 3 runs: 1 to 3 s each on 4 vCPUs (AMD EPYC), summing to 6 s.", "HSE06 single point with band energies, 5 runs (64 atoms, 4 k-points, bands at 6 k-points, light settings): 36 to 84 s each on 32 vCPUs, summing to 4.5 min.", "r²SCAN single point with band energies, 2 runs (64 atoms, 8 k-points): 65 s (bands at 44 k-points) and 2.4 min (bands at 43 k-points) on 16 vCPUs (Intel Xeon).", "BoltzTraP2, band interpolation and Boltzmann transport, 3 runs (64 atoms, 34 bands): from 10 s (284 irreducible k-points) to 12 s (308 irreducible k-points) on 4 vCPUs (AMD EPYC), summing to 32 s.", "Together these used 4.9 vCPU-hours."]}}